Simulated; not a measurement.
{"fragment": "CH3O", "formula": "CH3O", "covered_by": "acac*, 3 in the cell, or 1.7 a nm²", "abbreviations": {"acac": "acetylacetonate, C5H7O2"}, "face": "Rh(211)", "about": "Part of a network of reactions for the thermal atomic layer deposition of Rh on itself. The slab was cut from the crystal at rev-vdW-DF2's lattice (a = 3.811 Å), and is 8.4 Å thick, with its lowest 50% of atoms held. It has (111) terraces three atoms wide, between (100) steps. In rev-vdW-DF2's tests of this slab with Cl, CO and an adatom, a finer k-mesh than the energies' moved an energy of adsorption by up to 0.02 eV (1.3%), a wider cell (where the site was the same) by 0.006 eV (0.4%), and more held layers by 0.03 eV (1.7%), where the percentages are of those energies' mean size. The clean slab has no moment in rev-vdW-DF2, but r²SCAN+rVV10 has a magnetic state that is 2 meV an atom lower, which isn't used.", "method": "Plane-wave PAW DFT in our DFT code. rev-vdW-DF2 made the structures and vibrations, from starts that learned potentials proposed, and r²SCAN+rVV10, optB88-vdW and RPBE are single points on those structures. optB88-vdW is close kin to rev-vdW-DF2, so their agreement shows little. RPBE has no dispersion, so it binds large fragments too weakly, to the slab and to each other. A star marks what is adsorbed. Energies are electronic, with no zero-point energy unless they say so. PET-MAD ran with D3 dispersion. The slab is Rh120, with its lowest 60 atoms held, in a cell of 1.78 nm² by 25 Å, with a dipole correction. Its k-mesh is 2×2 shifted for structures and 2×2 shifted for energies, which are extrapolated from a Gaussian smearing of 0.2 eV. Each energy had a search for lower electronic states. rev-vdW-DF2's also tested for a magnet, and the other methods have spin only where it found one. In a bond or a structure the slab's atoms are marked (s) and the layer's (l), and z is from the slab's highest atom under the layer alone. Atoms count as bonded within 1.22 times the sum of their covalent radii plus 0.1 Å, and hollows of different stacking aren't told apart. Wavenumbers are with the slab held still, so by the reduced mass the stretch of a bond to one of its atoms is too low, by up to about half where that atom is much the lighter. The layer is held still too, so the stretch of a heavy atom's bond to one of its light atoms can be several times too low. The layer's copies are spectators, and whatever the equation names is added to them. Every structure has that same count, which stay whole on the slab but are arranged anew, and its energy is taken against the layer alone, as its own search arranged it, which needn't be the lowest way. What is added can squeeze the spectators into the rest of a small cell, which can cost more than on a wide face at this coverage. Only a metal atom that is added, bare or in a complex, may bond to spectators, and not if one of its ligands is their like. Any other bond to one counts as another species, and so as another step. Whether such a layer would form, or last at a process's temperature, isn't tested here.", "the_layer_alone_in_rev-vdW-DF2": {"copies_by_their_bonds": {"C to 1 Rh (×2); O to 1 Rh (×2)": 2, "C to 1 Rh (×3); O to 1 Rh (×2)": 1}}, "known_errors": ["Against 9 binding energies of H, O and small molecules on Ru, Rh and Ir, derived from measurements, the mean absolute error was 0.33 eV (29% of the mean size) in rev-vdW-DF2, 0.49 (43%) in r²SCAN+rVV10, 0.33 (29%) in optB88-vdW and 0.29 (25%) in RPBE. In rev-vdW-DF2, all of them were too strong. RPBE's error is mostly that of NH₃ and two alkanes, which it binds too weakly or not at all. In rev-vdW-DF2, 7 differences between them of over 0.2 eV (0.61 on average) were 25% off, and 100% had the right sign. So rev-vdW-DF2 missed our pass mark (0.2 eV and 25%, with differences under 50% off and 85% right in sign). Trends between faces are barely tested. No measured case had a halogen, a precursor or a large ligand, or was on Mo or a compound.", "That check is of clean faces. Among spectators only two values were checked, water's binding among O on Ru and CO's barrier to burning among O on Rh (with 0.44 of a layer, against the measured 0.5), and the mean absolute error was 0.18 eV (20% of the mean size) in rev-vdW-DF2, 0.33 (37%) in r²SCAN+rVV10, 0.18 (21%) in optB88-vdW and 0.27 (30%) in RPBE. These are too few for a pass.", "A lower arrangement may exist. A fragment that is no step's reactant has seldom had such a start.", "Of 161 random states and tops on covered faces, a search twice as long from another seed found one lower by over 0.1 eV for 29 (18%), by 1.12 eV at most, and only a higher one for 25. It found one for 1 of the 2 that had none.", "In 14 random cases with no spin in the narrower cells, VASP's r²SCAN+rVV10 gave the saddles' heights over their two ends within 0.008 eV of this program's on average (1.0% of their mean size), and 0.04 eV at worst."], "search": "The learned potential PET-MAD relaxed 66 starts, and then 32 changes to the lowest. Some were set aside, as it bonded to a spectator (5 starts); a spectator broke up (2 starts); it broke up (1 start). Another learned potential relaxed the lowest again. DFT relaxed 4 of the proposed structures.", "reaction": "CH4(g) + H2O(g) → CH3O* + 1.5 H2(g)", "its_energy_eV": {"covered": {"rev-vdW-DF2": 0.4, "r²SCAN+rVV10": 0.38, "optB88-vdW": 0.29, "RPBE": 1.2, "range": "0.91 eV, 160% of their mean size (0.11 eV without RPBE)", "signs": "agree"}, "clean": {"rev-vdW-DF2": 0.4, "r²SCAN+rVV10": 0.38, "optB88-vdW": 0.31, "RPBE": 1.11}}, "rise_from_the_clean_face_eV": {"rev-vdW-DF2": 0.0, "r²SCAN+rVV10": 0.0, "optB88-vdW": -0.02, "RPBE": 0.1, "range": "0.12 eV, of values near zero (0.02 eV without RPBE)", "signs": "too near zero to tell"}, "in_rev-vdW-DF2": {"bonded": "O to 2 Rh", "bonded_on_the_clean_face": "O to 2 Rh", "bonds_to_the_slab_Å": {"O5–Rh(s)": [2.06, 2.06]}, "own_bonds_Å": {"C1–H2": 1.1, "C1–H3": 1.1, "C1–H4": 1.1, "C1–O5": 1.43}, "bader_charge_e": -0.42, "bader_charges_e": {"C1": 0.47, "H2": 0.02, "H3": 0.02, "H4": 0.02, "O5": -0.94}, "work_function_eV": {"the_layer_alone": 4.52, "with_it": 4.46}, "wavenumbers_cm-1": "72 125 162 208 333 361 974 1117 1123 1397 1418 1423 2880 2952 2975", "to_the_nearest_spectators_Å": ["H4–H(l) 2.72", "H2–H(l) 2.81", "H3–H(l) 2.86"], "structure_Å": "C1 0.00 0.00 2.26; H2 -0.19 0.84 2.95; H3 0.22 -0.91 2.85; H4 0.87 0.24 1.62; O5 -1.18 -0.23 1.49; Rh(s) -1.72 1.03 -0.05; Rh(s) -1.19 -1.60 -0.05; H(l) 2.96 -1.45 2.06; H(l) 1.74 2.87 2.73; H(l) 1.57 -3.26 1.96"}, "notes": ["Some of the clean face's values are from a cell of another width."], "run_times": ["a search for a fragment's layers with the learned potential PET-MAD (260 atoms): 11,988 s on 16 vCPUs (AMD EPYC).", "anneals by molecular dynamics, and relaxations with a learned potential, and not DFT (162 atoms): 139 s on one shared H100.", "relaxations with a learned potential, and not DFT, 2 runs (162 to 167 atoms): 3 to 6 s each on one shared H100.", "rev-vdW-DF2 relaxation of a slab in our DFT code, 8 runs (162 to 167 atoms): 449 to 2,698 s each on 16 vCPUs (AMD EPYC, Intel Xeon).", "rev-vdW-DF2 single point on a slab in our DFT code, with a search for lower electronic states, 4 runs (162 to 167 atoms): 250 to 686 s each on 16 vCPUs (AMD EPYC, Intel Xeon).", "a search for a fragment's poses with the learned potential PET-MAD (125 atoms): 262 s on 16 vCPUs (Intel Xeon).", "a search for a fragment's poses among spectators with the learned potential PET-MAD (167 atoms): 697 s on 16 vCPUs (AMD EPYC).", "r²SCAN+rVV10 single point on a slab in our DFT code, with a search for lower electronic states, 2 runs (162 to 167 atoms): 286 to 296 s each on 16 vCPUs (AMD EPYC).", "optB88-vdW single point on a slab in our DFT code, with a search for lower electronic states, 2 runs (162 to 167 atoms): 103 to 106 s each on 16 vCPUs (AMD EPYC).", "RPBE single point on a slab in our DFT code, with a search for lower electronic states, 2 runs (162 to 167 atoms): 97 to 128 s each on 16 vCPUs (AMD EPYC, Intel Xeon).", "rev-vdW-DF2 force constants of an adsorbate by finite differences in our DFT code (167 atoms): 2,724 s on 16 vCPUs (Intel Xeon)."]}